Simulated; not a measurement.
{"formula": "SrSnO3", "space_group": "Pm-3m", "property": "dielectric response", "method": {"name": "r²SCAN perturbation theory, at 0 K", "program": "dft", "known_error": "In our tests against measurements, in r²SCAN, electronic permittivities of main-group and closed-shell compounds were typically 4% too high (65 crystals), and static ones from 20 to 40 were 16% off (20, mostly measured at room temperature)."}, "notes": ["The indices and the reflectance, at normal incidence, hold well below the gap and above the vibrations, and the polarisability is by Clausius and Mossotti's relation.", "Tensors have x along a and y in the plane of a and b, and a Born tensor is that of the atom at its site's listed position, with a row for each direction of the field.", "The listed frequencies are harmonic, at Γ and transverse, with each degenerate set given once. Stability away from Γ wasn't calculated.", "The values leave out spin–orbit coupling.", "The remaining notes are on the crystal's structure and ground state.", "The gap of an oxide of Zn, Cd, In or tetravalent Sn in r²SCAN is often half the real one."], "structure": {"cell": {"a": 4.06}, "sites": [["Sr", "1a", 0, 0, 0], ["Sn", "1b", 0.5, 0.5, 0.5], ["O", "3c", 0, 0.5, 0.5]], "relaxed_in": "r²SCAN", "starting_structure": "a calculated one from the Materials Project"}, "values": {"static_permittivity": 39.8, "electronic_permittivity": 3.87, "ionic_permittivity": 36.0, "refractive_index": 1.97, "principal_refractive_indices": [1.966, 1.966, 1.966], "birefringence": 0.0, "reflectance_below_the_gap": 0.106, "electronic_polarisability_Å3_per_formula_unit": 7.81, "static_permittivity_tensor": [[39.8, 0, 0], [0, 39.8, 0], [0, 0, 39.8]], "electronic_permittivity_tensor": [[3.87, 0, 0], [0, 3.87, 0], [0, 0, 3.87]], "born_charges_e": [{"site": "Sr", "mean": 2.55}, {"site": "Sn", "mean": 4.26}, {"site": "O", "mean": -2.27, "tensor": [[-3.24, 0, 0], [0, -1.79, 0], [0, 0, -1.79]]}], "infrared_active_frequencies_cm-1": [84, 241, 703], "permittivity_that_each_adds": [29.7, 5.43, 0.85], "other_optical_frequencies_cm-1": [181], "highest_polar_longitudinal_frequency_cm-1": 796}, "measured": ["Measured on SrSnO3 (perovskite, Pnma): static permittivity 18 (ceramic, 293 K, at 1 MHz).", "Measured on SrSnO3 (Pnma): static permittivity 12 (ceramic)."], "ground_state": {"method": "r²SCAN", "program": "dft", "energy_above_hull_meV_per_atom": 35, "magnetic_order": "none"}, "notes_on_the_results": {"notes": ["Of the 36.0 that the ions add to the mean permittivity, 29.7 comes from the vibration at 84 cm⁻¹ (kinetic energy 60% Sr, 28% O and 12% Sn) and 5.43 from that at 241 cm⁻¹ (59% O and 35% Sn). The polar vibrations' mean frequency, weighted by what each adds and taken over inverse squares, is 91 cm⁻¹.", "The lowest optical vibration's kinetic energy is 60% Sr, 28% O and 12% Sn, and the highest one's 94% O.", "The structure's symmetry forbids piezoelectricity.", "The remaining notes are on the crystal's structure and ground state.", "The crystal lies 35 meV per atom above another structure of this formula, a measured one (COD 9014162) in space group Pnma."]}, "run_times": {"this_property": ["r²SCAN DFPT Γ-point phonons, permittivity and Born charges with their ground state (5 atoms, 128 k-points, 128-point k-mesh for the field's response in a reduced basis): 40 s on 4 vCPUs (AMD EPYC)."]}}